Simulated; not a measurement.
{"formula": "WRuB4", "space_group": "P-6m2", "property": "Mössbauer parameters", "of": {"nucleus": "99Ru"}, "method": {"name": "r²SCAN", "program": "dft", "known_error": "In our tests its isomer shifts missed 11 measured ones by 0.06 mm/s on average, of a range of 1.9."}, "notes": ["The parameters are for atoms at rest. Velocities are for the γ ray of 89.4 keV. The coupling is eQVzz, for the excited level's tabulated quadrupole moment Q of +231 mb (Stone, IAEA, INDC(NDS)-0833, 2021).", "The isomer shift is against Ru metal, from the density at the nucleus by a straight line that is fitted to the measured shifts of 11 sites. Four of those are complex ions, which we calculated in salts of our own choice. We haven't compared this nucleus's calculated couplings with measured ones.", "Spin–orbit coupling is left out, which can move the gradients at and beside W. In our tests it moved some heavy elements' by next to nothing, and Bi's in Bi₂Se₃ by over half."], "structure": {"cell": {"a": 2.915, "c": 7.488}, "sites": [["W", "1a", 0, 0, 0], ["Ru", "1d", "1/3", "2/3", 0.5], ["B", "2g", 0, 0, 0.3], ["B", "2h", "1/3", "2/3", 0.2087]], "relaxed_in": "r²SCAN", "starting_structure": "a calculated one, made by putting other elements into a structure from the Materials Project or the Crystallography Open Database and relaxing it with the learned potential PET-OMat"}, "values": {"sites": {"Ru": {"isomer_shift_mm_per_s": -0.23, "quadrupole_coupling_mm_per_s": -0.79, "Vzz_1e21_V_per_m2": -10.2, "asymmetry": 0, "Vzz_axis": "along c (towards a neighbouring B)"}}}, "ground_state": {"method": "r²SCAN", "program": "dft", "energy_above_hull_meV_per_atom": 44, "magnetic_order": "none"}, "notes_on_the_results": {"notes": ["By Löwdin's projections, Ru's d orbitals hold 7.03 electrons, and dxy + dx²−y² − (dxz + dyz)/2 − dz² is +0.26, with z along the axis of Vzz. These counts move charge from anions to cations, so they compare only between sites with like neighbours, and to about 0.03 electron. A positive imbalance makes Vzz more positive, but uneven p orbitals, which aren't counted, often outweigh it.", "The remaining notes are on the crystal's structure and ground state.", "The crystal lies 44 meV per atom above another structure of this formula, one from our own calculations in space group Pmma."]}, "run_times": {"this_property": ["r²SCAN single point with electric field gradients, 2 runs (6 atoms): 13 s (4,356 k-points) and 22 s (8,624 k-points) on 4 vCPUs (AMD EPYC).", "r²SCAN single point (6 atoms, 2,023 k-points): 8 s on 4 vCPUs (AMD EPYC).", "Together these used 2.9 vCPU-minutes."]}}